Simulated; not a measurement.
{"formula": "Pb2GdAl3O8", "space_group": "Pn-3m", "property": "magnetic ground state among collinear orders", "method": {"name": "r²SCAN", "program": "dft", "known_error": "On compounds whose moments are Gd's in our tests, it told rightly whether a magnet has a net moment or is an antiferromagnet in 74 of 88, and gave a net moment to 14 of the 68 antiferromagnets. Its competing phases and elements may have used any of our builds. Put on one zero, their energies agreed within 0.13 meV per atom in nine of ten, but about one magnetic run in fifty ended in another state."}, "notes": ["The moments are spins alone, and a site's is that within a sphere whose radius is about 0.4 of its atom's shortest bond.", "The values with spin–orbit coupling rest on a further run, with no atom moved and the spins started along c. All the others leave it out.", "The gap in r²SCAN is typically 20 to 30% too narrow, by our tests.", "With spin–orbit coupling a gap in r²SCAN is usually too narrow, so it needn't be nearer the real one than the gap without."], "caution": "Some of these results are doubtful; see the notes after them.", "structure": {"origin_choice": 2, "cell": {"a": 9.484}, "sites": [["Pb", "8e", 0.3836, 0.3836, 0.3836], ["Gd", "4b", 0, 0, 0], ["Al", "12f", 0.5, 0.25, 0.75], ["O", "8e", 0.1393, 0.1393, 0.1393], ["O", "24k", 0.0923, 0.0923, 0.7641]], "relaxed_in": "r²SCAN", "starting_structure": "a measured one from the Crystallography Open Database"}, "values": {"magnetic_order": "ferromagnetic", "kind_of_order_is_decided_in_this_method": false, "net_moment_μB_per_formula_unit": 7.0, "magnetisation_T": 0.38, "site_moments_μB": {"Gd": 6.86}, "with_spin_orbit": {"sizes_of_spin_moments_μB": {"Gd": 6.84}, "net_spin_moment_μB_per_formula_unit": 6.97}, "without_it_on_the_same_k_points": {"sizes_of_spin_moments_μB": {"Gd": 6.86}, "net_spin_moment_μB_per_formula_unit": 7.0}}, "ground_state": {"method": "r²SCAN", "program": "dft", "energy_above_hull_meV_per_atom": 22}, "notes_on_the_results": {"notes": ["The lowest orders that were compared lie within 1 meV per magnetic atom of each other, so in this method the crystal would order only below about 10 K, if at all, unless other pairs of spins couple more strongly.", "The magnetic order is undecided, since the lowest states are too close to rank with confidence. One of them has opposed spins and no net moment, and the values are for another.", "This is the lowest state found from seven collinear starts. With the full k-points, and relaxed only where that promised a gain, the best other state, in which the share of Gd–Gd pairs that are opposed is 2/3 at 6.71 Å, lies within 0.1 meV per Gd of it.", "The ground state's band edges weren't searched for again with spin–orbit coupling, so its gap with that may be too wide."]}}